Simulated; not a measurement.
{"formula": "S4N2", "space_group": "P4_2nm", "property": "band gap", "method": {"name": "HSE06, without phonons or spin–orbit coupling, but for the values that name the coupling", "program": "dft", "known_error": ""}, "structure": {"cell": {"a": 11.151, "c": 3.744}, "sites": [["N", "8d", 0.0713, 0.2449, 0], ["S", "4c", 0.1118, 0.1118, 0.0624], ["S", "4c", 0.3241, 0.3241, -0.0018], ["S", "8d", 0.1434, 0.6503, 0.3278]], "relaxed_in": "r²SCAN+rVV10", "starting_structure": "a measured one from the Crystallography Open Database"}, "values": {"band_gap_eV": 2.12, "gap_type": "indirect", "valence_top_at": "Γ", "conduction_bottom_at": "A", "least_direct_gap_eV": 2.28, "least_direct_gap_at": "A", "band_gap_with_spin_orbit_eV": 2.12}, "ground_state": {"method": "r²SCAN+rVV10", "program": "dft", "energy_above_hull_meV_per_atom": 439, "band_gap_eV": 1.47, "magnetic_order": "none"}, "notes_on_the_results": {"notes": ["Spin–orbit coupling doesn't change the gap in r²SCAN on this structure, and so is taken not to change HSE06's."]}, "run_times": {"this_property": ["HSE06 single point with band energies (24 atoms, 32 k-points, bands at 1 k-point): 39 s on 16 vCPUs (AMD EPYC).", "r²SCAN single point, 2 runs (24 atoms): 17 s (24 k-points) and 44 s (80 k-points) on 4 vCPUs (Intel Xeon).", "r²SCAN single point with band energies, 2 runs (24 atoms, 24 k-points): 11 s (bands at 12 k-points) and 25 s (bands at 40 k-points) on 4 vCPUs.", "r²SCAN+SOC single point with band energies (24 atoms, 24 k-points, with a search for the band edges over many further k-points): 2.3 min on 16 vCPUs (Intel Xeon).", "Together these used 54 vCPU-minutes.", "Of these, the runs added for a study of the band edges with spin–orbit coupling (methods run: r²SCAN, r²SCAN+SOC) used 44 vCPU-minutes.", "A calculation may also rest on runs that weren't added for it."]}}